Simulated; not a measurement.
{"step": "SiH2I2* → SiHI2* + H*", "covered_by": "N(CH3)2*, 5 in the cell, or 3.7 a nm²", "face": "Mo₃Si(110)", "about": "Part of a network of reactions for the thermal atomic layer deposition of Mo3Si on itself. The slab was cut from the crystal at rev-vdW-DF2's lattice (a = 4.891 Å), and is 6.7 Å thick, with its lowest 44% of atoms held and Si outermost. In rev-vdW-DF2 it had the lowest surface energy of 15 endings of 5 low-index faces that aren't polar, each in its smallest cell, at chemical potentials midway between those of the film's equilibria with its two neighbouring solids. In rev-vdW-DF2's tests of this slab with Cl, CO and an adatom, a finer k-mesh than the energies' moved an energy of adsorption by up to 0.008 eV (0.5%), a wider cell (where the site was the same) by 0.005 eV (0.3%), and more held layers by 0.05 eV (3.1%), where the percentages are of those energies' mean size.", "method": "Plane-wave PAW DFT in our DFT code. rev-vdW-DF2 made the structures and vibrations, from starts that learned potentials proposed, and r²SCAN+rVV10, optB88-vdW and RPBE are single points on those structures. optB88-vdW is close kin to rev-vdW-DF2, so their agreement shows little. RPBE has no dispersion, so it binds large fragments too weakly, to the slab and to each other. A star marks what is adsorbed. Energies are electronic, with no zero-point energy unless they say so. PET-MAD ran with D3 dispersion. The slab is Mo48Si24, with its lowest 32 atoms held, in a cell of 1.35 nm² by 22.5 Å, with a dipole correction. Its k-mesh is 2×2 shifted for structures and 3×3 shifted for energies, which are extrapolated from a Gaussian smearing of 0.2 eV. Each energy had a search for lower electronic states. rev-vdW-DF2's also tested for a magnet, and the other methods have spin only where it found one. In a bond or a structure the slab's atoms are marked (s) and the layer's (l), and z is from the slab's highest atom under the layer alone. Atoms count as bonded within 1.22 times the sum of their covalent radii plus 0.1 Å, and hollows of different stacking aren't told apart. Wavenumbers are with the slab held still, so by the reduced mass the stretch of a bond to one of its atoms is too low, by up to about half where that atom is much the lighter. The layer is held still too, so the stretch of a heavy atom's bond to one of its light atoms can be several times too low. The layer's copies are spectators, and whatever the equation names is added to them. Every structure has that same count, which stay whole on the slab but are arranged anew, and its energy is taken against the layer alone, as its own search arranged it, which needn't be the lowest way. What is added can squeeze the spectators into the rest of a small cell, which can cost more than on a wide face at this coverage. Only a metal atom that is added, bare or in a complex, may bond to spectators, and not if one of its ligands is their like. Any other bond to one counts as another species, and so as another step. Whether such a layer would form, or last at a process's temperature, isn't tested here. Each reactant and product is at its lowest found, in a cell of its own with the whole layer. But SiH2I2* was sought by landing the free molecule, so a lower form may lie behind a barrier. A path may pass through such a form, and the values still count from the given one.", "the_layer_alone_in_rev-vdW-DF2": {"copies_by_their_bonds": {"N to 1 Mo and 1 Si": 3, "N to 1 Si": 2}}, "search": "The learned potential PET-MAD began 18 scans and 40 guesses with the bonds half made, tried tops in 64 further arrangements of the spectators, and refined the lowest. DFT tried 3 of its lowest paths, and a lower one may exist. Moves between sites, of the spectators too, are taken to be faster than the step.", "known_errors": ["Against 15 barriers of small molecules on Ru, Rh, Ir and NiAl, derived from measurements (three are those of functionals that match molecular beams, one of them RPBE), the mean absolute error was 0.41 eV (46% of the mean size) in rev-vdW-DF2, 0.50 (55%) in r²SCAN+rVV10, 0.35 (39%) in optB88-vdW and 0.16 (18%) in RPBE. On average rev-vdW-DF2 put the 7 from the gas 0.56 eV (77%) too low, the 5 splittings on the surface 0.29 eV (31%) too low and the 3 recombinations 0.28 eV (22%) too high. In rev-vdW-DF2, 29 differences between them of over 0.2 eV (0.87 on average) were 58% off, and 86% had the right sign. So rev-vdW-DF2 missed our pass mark (0.2 eV and 25%, with differences under 50% off and 85% right in sign). RPBE met it. Trends between faces are barely tested. No measured case had a halogen, a precursor or a large ligand, or was on Mo or a silicide.", "That check is of clean faces. Among spectators only two values were checked, water's binding among O on Ru and CO's barrier to burning among O on Rh (with 0.44 of a layer, against the measured 0.5), and the mean absolute error was 0.18 eV (20% of the mean size) in rev-vdW-DF2, 0.33 (37%) in r²SCAN+rVV10, 0.18 (21%) in optB88-vdW and 0.27 (30%) in RPBE. These are too few for a pass.", "A lower arrangement may exist. A fragment that is no step's reactant has seldom had such a start.", "Of 161 random states and tops on covered faces, a search twice as long from another seed found one lower by over 0.1 eV for 29 (18%), by 1.12 eV at most, and only a higher one for 25. It found one for 1 of the 2 that had none.", "In 14 random cases with no spin in the narrower cells, VASP's r²SCAN+rVV10 gave the saddles' heights over their two ends within 0.008 eV of this program's on average (1.0% of their mean size), and 0.04 eV at worst."], "outcome": "The top is a saddle that was converged on DFT's forces, with a negative curvature along its mode. DFT relaxations from its two sides gave the structures before and after it. Those could stop at 0.05 eV/Å, so either may be a shelf and no true minimum.", "top_above_the_reactants_eV": {"covered": {"rev-vdW-DF2": 0.27, "r²SCAN+rVV10": 0.26, "optB88-vdW": 0.29, "RPBE": 0.35, "range": "0.09 eV, 31% of their mean size (0.03 eV without RPBE)"}, "clean": {"rev-vdW-DF2": 0.1, "r²SCAN+rVV10": 0.14, "optB88-vdW": 0.1, "RPBE": 0.1}}, "top_above_the_free_molecule_eV": {"covered": {"rev-vdW-DF2": -1.04, "r²SCAN+rVV10": -1.27, "optB88-vdW": -1.0, "RPBE": 0.79, "range": "2.06 eV, 201% of their mean size (0.27 eV without RPBE)", "signs": "differ, but only by RPBE's"}, "clean": {"rev-vdW-DF2": -1.77, "r²SCAN+rVV10": -1.82, "optB88-vdW": -1.64, "RPBE": -0.81}}, "top_above_the_products_eV": {"covered": {"rev-vdW-DF2": 0.32, "r²SCAN+rVV10": 0.25, "optB88-vdW": 0.33, "RPBE": 0.37, "range": "0.12 eV, 38% of their mean size (0.08 eV without RPBE)"}, "clean": {"rev-vdW-DF2": 0.31, "r²SCAN+rVV10": 0.22, "optB88-vdW": 0.34, "RPBE": 0.01}}, "reaction_energy_eV": {"covered": {"rev-vdW-DF2": -0.05, "r²SCAN+rVV10": 0.01, "optB88-vdW": -0.04, "RPBE": -0.02, "range": "0.06 eV, of values near zero (0.06 eV without RPBE)", "signs": "too near zero to tell"}, "clean": {"rev-vdW-DF2": -0.21, "r²SCAN+rVV10": -0.08, "optB88-vdW": -0.24, "RPBE": 0.09}}, "rise_of_the_top_from_the_clean_face_eV": {"rev-vdW-DF2": 0.73, "r²SCAN+rVV10": 0.55, "optB88-vdW": 0.65, "RPBE": 1.6, "range": "1.05 eV, 119% of their mean size (0.18 eV without RPBE)", "signs": "agree"}, "rates": {"about": "By transition-state theory, at kT/h over the highest in free energy of the top and the two sides, with no tunnelling, diffusion or count of equivalent paths. Where two fragments meet, a constant is per site, and is to be multiplied by both coverages. The adsorbate's atoms vibrate harmonically on a rigid slab, with imaginary modes and those under 50 cm⁻¹ raised to that, which understates the entropy of what is loosely bound. They leave out the layer's own vibrations and the entropy of its arrangements.", "°C": [200, 300, 400], "forward": {"rev-vdW-DF2_zero_point_change_to_the_top_eV": -0.03, "rev-vdW-DF2_prefactor_over_the_top_at_300_°C_per_s": "7.6e+12", "log10_rate_constant_per_s": {"rev-vdW-DF2": [10.3, 10.8, 11.2], "r²SCAN+rVV10": [10.4, 10.9, 11.2], "optB88-vdW": [10.1, 10.7, 11.0], "RPBE": [9.4, 10.1, 10.5], "range": [1.0, 0.8, 0.7], "range_without_RPBE": [0.3, 0.2, 0.2]}}, "backward": {"rev-vdW-DF2_zero_point_change_to_the_top_eV": -0.04, "rev-vdW-DF2_prefactor_over_the_top_at_300_°C_per_s": "6.3e+12", "log10_rate_constant_per_s": {"rev-vdW-DF2": [9.8, 10.3, 10.7], "r²SCAN+rVV10": [10.4, 10.9, 11.2], "optB88-vdW": [9.6, 10.2, 10.7], "RPBE": [9.1, 9.8, 10.3], "range": [1.3, 1.1, 0.9], "range_without_RPBE": [0.8, 0.7, 0.5]}}, "from_the_gas": {"about": "Of an ideal gas that is trapped at every collision, and then either leaves or takes this step, on 15 sites a nm². It assumes a free way to where the path begins, which may be a ready hole in the layer, so the real chance may be orders of magnitude lower.", "collisions_per_site_and_s_at_10_Pa": [4800.0, 4400.0, 4000.0], "log10_chance_per_collision_if_the_way_in_is_free": {"rev-vdW-DF2": [0.0, 0.0, 0.0], "r²SCAN+rVV10": [0.0, 0.0, 0.0], "optB88-vdW": [0.0, 0.0, 0.0], "RPBE": [-13.1, -11.6, -10.4], "range": [13.1, 11.6, 10.4], "range_without_RPBE": [0.0, 0.0, 0.0]}}}, "in_rev-vdW-DF2": {"apart": {"SiH2I2*": "Si to 2 Mo and 2 Si; H to 1 Mo (×2)", "H*": "H to 3 Mo", "SiHI2*": "I to 1 Si; Si to 2 Mo and 2 Si; H to 1 Mo"}, "along_the_path": {"before": {"eV_against_the_top_on_the_structures_mesh": -0.02, "parting_Si2–H4_Å": 1.76, "bonded": "Si to 2 Mo and 2 Si; H to 1 Mo (×2)"}, "top": {"eV_against_the_top_on_the_structures_mesh": 0.0, "parting_Si2–H4_Å": 2.07, "bonded": "Si to 2 Mo and 2 Si; H to 1 Mo (×2)"}, "after": {"eV_against_the_top_on_the_structures_mesh": -0.06, "parting_Si2–H4_Å": 2.56, "bonded": "Si to 2 Mo and 2 Si; H to 1 Mo; H to 1 Mo and 1 Si"}}, "at_the_top": {"bonds_to_the_slab_Å": {"Si2–Mo(s)": [2.48, 2.67], "Si2–Si(s)": [2.7, 2.73], "H3–Mo(s)": [1.85], "H4–Mo(s)": [1.77]}, "own_bonds_Å": {"I1–Si2": 2.58, "Si2–H3": 1.64, "Si2–I5": 2.57}, "bader_charge_e": -0.62, "bader_charges_e": {"I1": -0.43, "Si2": 1.09, "H3": -0.55, "H4": -0.29, "I5": -0.43}, "work_function_eV": {"the_layer_alone": 3.42, "with_it": 4.12}, "wavenumbers_cm-1": "391i 44 53 60 75 76 126 247 262 369 550 578 1344 1499 1701", "to_the_nearest_spectators_Å": ["I5–H(l) 3.03", "I5–H(l) 3.06", "I1–H(l) 3.18"], "structure_Å": "I1 0.00 0.00 3.27; Si2 1.75 0.40 1.43; H3 1.18 1.91 1.13; H4 2.54 -1.48 1.10; I5 3.46 1.11 3.21; Mo(s) 2.13 -1.03 -0.56; Mo(s) 1.31 1.94 -0.72; Si(s) -0.30 -0.21 -0.27; Si(s) 3.75 1.11 -0.24; H(l) 1.01 2.89 3.10; H(l) 4.06 -1.86 2.75; H(l) 0.35 -3.15 3.10"}}, "notes": ["In RPBE the reactant lies above the free molecule at this structure, so barriers and rates from that state mean little there."], "doubts": ["The barrier to getting through the layer from the gas has no estimate here, and may be what limits this step.", "Some of these results are doubtful; see the notes after them."], "notes_on_the_results": {"doubts": ["In rev-vdW-DF2 2 of 5 starts of SiH2I2* on the clean face didn't stay as they were. The lowest of those became SiHI2* + H*, 0.04 eV below the given state, which may be short-lived.", "On PET-MAD 36 of 112 starts of SiH2I2* on the clean face broke up, so it may split as it lands. Its state is only the lowest that stayed whole.", "In rev-vdW-DF2 1 of 5 starts of SiHI2* on the clean face didn't stay as they were. The lowest of those became SiI2* + H*, 0.47 eV above the given state, which may be short-lived."]}, "run_times": ["a search for a fragment's layers with the learned potential PET-MAD (162 atoms): 3,865 s on 16 vCPUs (AMD EPYC).", "anneals by molecular dynamics, and relaxations with a learned potential, and not DFT (117 atoms): 123 s on one shared H100.", "relaxations with a learned potential, and not DFT (117 atoms): 2 s on one shared H100.", "rev-vdW-DF2 relaxation of a slab in our DFT code, 5 runs (117 atoms): 153 to 745 s each on 16 vCPUs (AMD EPYC, Intel Xeon).", "rev-vdW-DF2 single point on a slab in our DFT code, with a search for lower electronic states, 4 runs (117 to 122 atoms): 31 to 382 s each on 16 vCPUs (AMD EPYC).", "a search for a fragment's poses with the learned potential PET-MAD (77 atoms): 943 s on 16 vCPUs (AMD EPYC).", "a search for a step's saddles with the learned potential PET-MAD, 2 runs (77 to 122 atoms): 1,110 to 2,434 s each on 16 vCPUs (AMD EPYC, Intel Xeon).", "a search for a fragment's poses among spectators with the learned potential PET-MAD (122 atoms): 1,550 s on 16 vCPUs (Intel Xeon).", "rev-vdW-DF2 search for a saddle and its ends in our DFT code, with the learned potential PET-MAD choosing the steps (122 atoms): 1,219 s on 16 vCPUs (Intel Xeon).", "r²SCAN+rVV10 single point on a slab in our DFT code, with a search for lower electronic states, 2 runs (117 to 122 atoms): 169 to 651 s each on 16 vCPUs (AMD EPYC, Intel Xeon).", "optB88-vdW single point on a slab in our DFT code, with a search for lower electronic states, 2 runs (117 to 122 atoms): 50 to 93 s each on 16 vCPUs (AMD EPYC).", "RPBE single point on a slab in our DFT code, with a search for lower electronic states, 2 runs (117 to 122 atoms): 68 to 79 s each on 16 vCPUs (AMD EPYC, Intel Xeon).", "rev-vdW-DF2 force constants of an adsorbate by finite differences in our DFT code (122 atoms): 835 s on 16 vCPUs (Intel Xeon)."]}